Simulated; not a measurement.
{"material": "Nb₅Si₃ on GaN(000-1)", "family": "contacts to nitride semiconductors", "design": {"semiconductor": "GaN", "face": "(000-1)", "contact": "Nb5Si3"}, "name": "Nb₅Si₃ on GaN(000-1)", "semiconductor": "GaN", "semiconductor_face": "(000-1)", "contact": "Nb5Si3", "contact_structure": "relaxed from COD 1528784", "contact_space_group": "I4/mcm", "spin": "none, so any magnetic order is left out", "terminating_element": null, "segregated_element": null, "method": "Periodic cells of alternating semiconductor and contact, each with two interfaces and its own orientation of the contact, which takes the strain. The learned potential PET-MAD chose each cell's endings and arrangement. Our DFT code then relaxed all but the semiconductor's middle in r²SCAN (PAW, 480 eV). A barrier joins r²SCAN's Fermi level to the bulk's HSE06 band edges through the electrostatic potential in that middle, with spin–orbit coupling in the valence edge. It is the named face's, and the interface energy is the mean of that face's and the opposite one's. The interface energy is against the bulk semiconductor and the strained contact, whose strain energy is the learned potential's, at the chemical potentials given, which are in the middle of any range that is left free, and against the pure element for any added atoms. That with no reservoir has each cell at the potentials that favour it least, of those that the two crystals allow. A relaxation has settled once its forces are under 0.12 eV/Å and the next step promises under 0.03 eV, or once they are under 0.35 eV/Å and two steps have gained under 0.03 eV.", "check_against_measurements": {"summary": "This method failed its comparison with measurements on such contacts. Against published electron barriers of 13 contacts on GaN and AlN, it was 1.16 eV off (root mean square), though studies of n-type and p-type layers differ by more than that among themselves. Within one study, the difference between two contacts was 1.00 eV off, which is worse than the 0.42 eV of predicting none. AlGaN₂, BN, most compounds and interface energies are unchecked. That comparison came before the search was made to favour stoichiometric faces, and a rerun of most of its cases was still worse than predicting none. The calculated gaps of GaN and AlN are 3.15 and 5.61 eV, against a measured 3.43 (Liu et al., MRS Proceedings) and 6.02 (Physical Review B 82, 075208, 2010). So these values are this method's, and aren't known to be a real contact's.", "properties": {}}, "notes": ["with one cell, the barrier is that of the arrangement found, and another search could give a different one", "on this polar face the barrier is rough, as the potential's slope in the semiconductor's middle is followed in a straight line to the face", "every interface is clean and at 0 K; the search lets the outer 3 to 4 Å of each crystal mix, which for a reactive metal can take up most or all of the contact, as that may be only 11 Å thick", "the search is short and can miss the lowest arrangement, and the barriers have no image lowering or band bending", "the k-mesh is shifted to leave out the zone's centre, so states at a band's very edge aren't sampled; a negative barrier means that the Fermi level lies in the band, and its size is rough", "VASP supplied the band edges' small steps from the k-mesh to the true extrema, and the spin–orbit shift", "in choosing the cells, any more or less N than a stoichiometric face has was priced at whichever end of the semiconductor's range of chemical potentials favours it least", "the search could add or remove outer atoms, so the element that meets the contact needn't be the one that usually ends this face"], "electron_barrier_eV": 0.63, "hole_barrier_eV": 2.52, "hse06_band_gap_eV": 3.15, "interface_energy_J_per_m2": 1.84, "interface_energy_with_no_reservoir_J_per_m2": 2.01, "values_are": "means over the cells", "cells_without_a_result": 0, "barrier_standard_error_eV": 0.27, "barrier_standard_error_is": "from the 0.27 eV by which such a contact's cells usually scatter", "chemical_potentials_against_the_elements_eV": {"Ga": -0.65, "N": -0.65, "Nb": -0.59, "Si": -0.98}, "cells": [{"contact_face": "(103)", "contact_strains_percent": [-3.2, -4.2], "area_angstrom2": 70.4, "formula": "Ga66N68Nb33Si20", "electron_barrier_eV": 0.63, "hole_barrier_eV": 2.52, "interface_energy_J_per_m2": 1.84, "rough_electron_barrier_at_the_opposite_face_eV": 0.89, "k_mesh": [4, 2, 1], "largest_force_eV_per_angstrom": 0.03, "relaxation_settled": true, "thickest_mixed_layer_angstrom": 0.6, "contact_atoms": 53, "contact_atoms_over_3.6_angstrom_from_the_semiconductors": 25, "structure_from_the_learned_potential": {"lattice_angstrom": [[-3.188, 5.523, 0.0], [-7.971, -8.284, 0.0], [-1.852, 0.207, 33.725]], "species": ["Nb", "Nb", "Si", "Si", "Nb", "Nb", "Nb", "Si", "Nb", "Nb", "Si", "Si", "Nb", "Nb", "N", "Nb", "Ga", "Si", "N", "N", "N", "N", "Ga", "Ga", "Ga", "N", "Ga", "Ga", "Ga", "Ga", "N", "Ga", "N", "N", "N", "N", "Ga", "Ga", "Ga", "Ga", "Ga", "Ga", "Ga", "Ga", "N", "N", "N", "N", "N", "N", "N", "N", "Ga", "Ga", "Ga", "Ga", "Ga", "Ga", "Ga", "Ga", "N", "N", "N", "N", "N", "N", "N", "N", "Ga", "Ga", "Ga", "Ga", "Ga", "Ga", "Ga", "Ga", "N", "N", "N", "N", "N", "N", "N", "N", "Ga", "Ga", "Ga", "Ga", "Ga", "Ga", "Ga", "Ga", "N", "N", "N", "N", "N", "N", "N", "N", "Ga", "Ga", "Ga", "Ga", "Ga", "Ga", "Ga", "Ga", "N", "N", "N", "N", "N", "N", "N", "N", "Ga", "Ga", "Ga", "Ga", "Ga", "Ga", "Ga", "Ga", "N", "N", "N", "N", "N", "N", "N", "N", "Ga", "Ga", "Ga", "Ga", "Ga", "Ga", "Ga", "Ga", "N", "N", "N", "N", "N", "N", "N", "N", "Ga", "Nb", "Si", "Si", "Nb", "N", "Nb", "Nb", "Nb", "Si", "Nb", "Si", "Nb", "Si", "Nb", "Nb", "Nb", "Si", "Nb", "Si", "Nb", "Si", "Nb", "Nb", "Nb", "Si", "Nb", "Si", "Nb", "Si", "Nb", "Nb", "Nb", "Si", "Nb", "Si", "Nb", "Si", "Nb"], "cartesian_positions_angstrom": [[-9.107, -4.855, -13.36], [-2.997, 1.202, -13.052], [-9.67, -2.424, -12.951], [-3.212, -1.405, -12.723], [-4.703, -3.596, -12.643], [-3.772, 4.359, -12.528], [-5.557, -0.26, -12.078], [-6.96, -4.638, -11.942], [-8.41, -0.819, -11.45], [-8.191, -7.034, -11.05], [-6.59, -2.485, -10.924], [-2.404, 2.642, -10.763], [-8.946, -3.543, -10.729], [-5.023, 2.773, -10.765], [-1.075, -0.689, -10.462], [-3.003, 0.12, -10.529], [-4.372, -2.129, -10.364], [-6.976, 0.95, -10.275], [-5.164, 0.755, -10.05], [-9.636, -1.722, -9.942], [-4.769, 2.756, -7.577], [-3.165, 0.018, -7.553], [-4.832, 0.87, -8.067], [-9.57, -1.798, -8.047], [-3.148, 3.707, -8.201], [-7.978, -2.749, -7.459], [-3.209, -1.847, -8.074], [-4.766, -4.656, -8.047], [-6.356, -1.92, -8.05], [-1.557, 1.002, -8.186], [-11.183, -2.76, -7.502], [-8.001, -4.581, -8.281], [-1.602, 2.787, -7.45], [-6.41, -5.473, -7.478], [-4.759, -2.804, -7.396], [-6.36, -0.084, -7.408], [-7.979, -2.765, -5.496], [-6.374, -0.028, -5.46], [-4.768, 2.767, -5.527], [-6.398, -5.506, -5.508], [-4.776, -2.777, -5.452], [-3.17, 0.015, -5.516], [-9.564, -5.51, -5.511], [-0.007, -0.001, -5.522], [-9.576, -1.834, -4.894], [-4.78, -4.62, -4.87], [-3.174, -1.833, -4.901], [-7.98, -4.595, -4.868], [-6.374, -1.862, -4.859], [-4.775, 0.924, -4.905], [-3.196, 3.684, -4.887], [-1.591, 0.927, -4.887], [-9.565, -1.841, -2.917], [-4.783, -4.602, -2.917], [-3.188, -1.841, -2.917], [-7.971, -4.602, -2.917], [-6.377, -1.841, -2.917], [-4.783, 0.92, -2.917], [-3.188, 3.682, -2.917], [-1.594, 0.92, -2.917], [-7.971, -2.761, -2.277], [-6.377, 0.0, -2.277], [-4.783, 2.761, -2.277], [-6.377, -5.522, -2.277], [-4.783, -2.761, -2.277], [-3.188, 0.0, -2.277], [-9.565, -5.522, -2.277], [0.0, 0.0, -2.277], [-7.971, -2.761, -0.32], [-6.377, 0.0, -0.32], [-4.783, 2.761, -0.32], [-6.377, -5.522, -0.32], [-4.783, -2.761, -0.32], [-3.188, 0.0, -0.32], [-9.565, -5.522, -0.32], [0.0, 0.0, -0.32], [-9.565, -1.841, 0.32], [-4.783, -4.602, 0.32], [-3.188, -1.841, 0.32], [-7.971, -4.602, 0.32], [-6.377, -1.841, 0.32], [-4.783, 0.92, 0.32], [-3.188, 3.682, 0.32], [-1.594, 0.92, 0.32], [-9.565, -1.841, 2.277], [-4.783, -4.602, 2.277], [-3.188, -1.841, 2.277], [-7.971, -4.602, 2.277], [-6.377, -1.841, 2.277], [-4.783, 0.92, 2.277], [-3.188, 3.682, 2.277], [-1.594, 0.92, 2.277], [-7.971, -2.761, 2.917], [-6.377, 0.0, 2.917], [-4.783, 2.761, 2.917], [-6.377, -5.522, 2.917], [-4.783, -2.761, 2.917], [-3.188, 0.0, 2.917], [-9.565, -5.522, 2.917], [0.0, 0.0, 2.917], [-7.973, -2.764, 4.853], [-6.372, 0.011, 4.861], [-4.779, 2.762, 4.868], [-6.374, -5.521, 4.857], [-4.772, -2.752, 4.856], [-3.187, 0.005, 4.865], [-9.573, -5.524, 4.861], [-0.006, -0.002, 4.871], [-9.566, -1.843, 5.5], [-4.782, -4.59, 5.502], [-3.18, -1.833, 5.526], [-7.977, -4.608, 5.498], [-6.376, -1.838, 5.481], [-4.776, 0.923, 5.531], [-3.191, 3.677, 5.534], [-1.6, 0.925, 5.529], [-6.367, -1.836, 7.402], [-7.985, -4.625, 7.43], [-4.789, -4.571, 7.437], [-9.565, -1.846, 7.436], [-3.166, -1.815, 7.472], [-1.616, 0.934, 7.476], [-3.198, 3.663, 7.485], [-4.763, 0.922, 7.48], [-6.388, -0.006, 8.047], [-7.951, -2.774, 8.048], [-6.377, -5.523, 8.065], [-0.011, -0.001, 8.079], [-4.776, -2.716, 8.094], [-9.566, -5.513, 8.162], [-4.796, 2.75, 8.171], [-3.182, 0.005, 8.19], [-6.42, 0.012, 9.95], [-7.917, -2.831, 9.95], [-0.064, 0.015, 9.985], [-6.363, -5.519, 9.992], [-4.741, -2.648, 10.026], [-9.544, -5.519, 10.136], [-4.842, 2.697, 10.137], [-3.162, 0.018, 10.181], [-4.784, -4.514, 10.515], [-9.528, -1.876, 10.549], [-4.863, 0.838, 10.749], [-6.388, -1.815, 10.722], [-3.229, 3.681, 10.706], [-7.915, -4.621, 10.753], [-1.552, 0.953, 10.788], [-3.172, -1.834, 10.904], [-4.714, -4.241, 12.419], [-9.508, -2.518, 12.465], [-3.603, 3.989, 12.468], [-6.868, -2.186, 12.499], [-5.235, 0.038, 12.715], [-3.258, 0.395, 13.045], [-7.358, -4.816, 12.918], [-1.289, 0.893, 12.997], [-2.906, -1.605, 13.147], [-9.716, -4.898, 13.703], [-7.867, -0.523, 14.238], [-6.32, 1.62, 14.424], [-3.733, 1.955, 14.373], [-7.113, -6.928, 14.56], [-5.458, -2.687, 14.619], [-8.448, -3.169, 15.146], [-3.308, 4.69, 15.452], [-6.608, -4.842, 15.517], [-5.013, -0.025, 15.952], [-2.441, 0.271, 16.048], [-8.927, -5.882, 16.016], [-7.054, -1.51, 16.418], [-2.603, -2.299, 16.399], [-7.645, 0.914, 16.826], [-9.487, -1.302, 17.228], [-5.013, -2.214, 17.268], [-3.228, 2.269, 17.633], [-9.678, -3.888, 17.702], [-7.067, -3.663, 17.816], [-5.524, 1.244, 18.124], [-0.86, 0.006, 18.203], [-3.722, -0.459, 18.561], [-6.596, -0.928, 18.936], [-5.11, 3.362, 18.976], [-8.352, -5.557, 19.4], [-5.742, -5.353, 19.436], [-4.219, -3.214, 19.539], [-2.416, 1.254, 19.916], [-9.122, -2.422, 20.002]]}, "structure_relaxed_in_r2scan": {"lattice_angstrom": [[-3.188, 5.523, 0.0], [-7.971, -8.284, 0.0], [-1.844, 0.156, 33.758]], "species": ["Nb", "Nb", "Si", "Si", "Nb", "Nb", "Nb", "Si", "Nb", "Nb", "Si", "Si", "Nb", "Nb", "N", "Nb", "Ga", "Si", "N", "N", "N", "N", "Ga", "Ga", "Ga", "N", "Ga", "Ga", "Ga", "Ga", "N", "Ga", "N", "N", "N", "N", "Ga", "Ga", "Ga", "Ga", "Ga", "Ga", "Ga", "Ga", "N", "N", "N", "N", "N", "N", "N", "N", "Ga", "Ga", "Ga", "Ga", "Ga", "Ga", "Ga", "Ga", "N", "N", "N", "N", "N", "N", "N", "N", "Ga", "Ga", "Ga", "Ga", "Ga", "Ga", "Ga", "Ga", "N", "N", "N", "N", "N", "N", "N", "N", "Ga", "Ga", "Ga", "Ga", "Ga", "Ga", "Ga", "Ga", "N", "N", "N", "N", "N", "N", "N", "N", "Ga", "Ga", "Ga", "Ga", "Ga", "Ga", "Ga", "Ga", "N", "N", "N", "N", "N", "N", "N", "N", "Ga", "Ga", "Ga", "Ga", "Ga", "Ga", "Ga", "Ga", "N", "N", "N", "N", "N", "N", "N", "N", "Ga", "Ga", "Ga", "Ga", "Ga", "Ga", "Ga", "Ga", "N", "N", "N", "N", "N", "N", "N", "N", "Ga", "Nb", "Si", "Si", "Nb", "N", "Nb", "Nb", "Nb", "Si", "Nb", "Si", "Nb", "Si", "Nb", "Nb", "Nb", "Si", "Nb", "Si", "Nb", "Si", "Nb", "Nb", "Nb", "Si", "Nb", "Si", "Nb", "Si", "Nb", "Nb", "Nb", "Si", "Nb", "Si", "Nb", "Si", "Nb"], "cartesian_positions_angstrom": [[-9.101, -4.775, -13.402], [-2.989, 1.262, -13.11], [-9.657, -2.35, -12.968], [-3.204, -1.34, -12.75], [-4.698, -3.523, -12.679], [-3.759, 4.422, -12.57], [-5.542, -0.181, -12.104], [-6.947, -4.573, -11.944], [-8.479, -0.791, -11.371], [-8.182, -6.966, -11.081], [-6.586, -2.396, -10.983], [-2.413, 2.679, -10.831], [-8.94, -3.541, -10.757], [-5.019, 2.791, -10.873], [-1.132, -0.662, -10.531], [-2.955, 0.16, -10.562], [-4.377, -2.085, -10.344], [-6.987, 0.998, -10.302], [-5.192, 0.844, -10.047], [-9.65, -1.746, -9.943], [-4.767, 2.773, -7.568], [-3.176, 0.028, -7.535], [-4.836, 0.891, -8.078], [-9.573, -1.796, -8.039], [-3.118, 3.718, -8.27], [-7.974, -2.728, -7.437], [-3.216, -1.839, -8.072], [-4.772, -4.658, -8.072], [-6.35, -1.929, -8.092], [-1.54, 1.014, -8.178], [-11.175, -2.762, -7.487], [-8.034, -4.552, -8.29], [-1.604, 2.788, -7.431], [-6.419, -5.462, -7.482], [-4.759, -2.813, -7.383], [-6.359, -0.084, -7.417], [-7.978, -2.761, -5.503], [-6.375, -0.033, -5.479], [-4.766, 2.772, -5.549], [-6.403, -5.504, -5.525], [-4.778, -2.781, -5.457], [-3.175, 0.015, -5.524], [-9.569, -5.512, -5.514], [-0.01, -0.006, -5.531], [-9.58, -1.831, -4.879], [-4.782, -4.626, -4.858], [-3.173, -1.833, -4.887], [-7.982, -4.594, -4.857], [-6.373, -1.861, -4.843], [-4.779, 0.929, -4.894], [-3.198, 3.684, -4.871], [-1.596, 0.922, -4.872], [-9.565, -1.841, -2.917], [-4.783, -4.602, -2.917], [-3.188, -1.841, -2.917], [-7.971, -4.602, -2.917], [-6.377, -1.841, -2.917], [-4.783, 0.92, -2.917], [-3.188, 3.682, -2.917], [-1.594, 0.92, -2.917], [-7.971, -2.761, -2.277], [-6.377, 0.0, -2.277], [-4.783, 2.761, -2.277], [-6.377, -5.522, -2.277], [-4.783, -2.761, -2.277], [-3.188, 0.0, -2.277], [-9.565, -5.522, -2.277], [0.0, 0.0, -2.277], [-7.971, -2.761, -0.32], [-6.377, 0.0, -0.32], [-4.783, 2.761, -0.32], [-6.377, -5.522, -0.32], [-4.783, -2.761, -0.32], [-3.188, 0.0, -0.32], [-9.565, -5.522, -0.32], [0.0, 0.0, -0.32], [-9.565, -1.841, 0.32], [-4.783, -4.602, 0.32], [-3.188, -1.841, 0.32], [-7.971, -4.602, 0.32], [-6.377, -1.841, 0.32], [-4.783, 0.92, 0.32], [-3.188, 3.682, 0.32], [-1.594, 0.92, 0.32], [-9.565, -1.841, 2.277], [-4.783, -4.602, 2.277], [-3.188, -1.841, 2.277], [-7.971, -4.602, 2.277], [-6.377, -1.841, 2.277], [-4.783, 0.92, 2.277], [-3.188, 3.682, 2.277], [-1.594, 0.92, 2.277], [-7.971, -2.761, 2.917], [-6.377, 0.0, 2.917], [-4.783, 2.761, 2.917], [-6.377, -5.522, 2.917], [-4.783, -2.761, 2.917], [-3.188, 0.0, 2.917], [-9.565, -5.522, 2.917], [0.0, 0.0, 2.917], [-7.974, -2.768, 4.862], [-6.374, 0.006, 4.869], [-4.78, 2.759, 4.874], [-6.376, -5.525, 4.865], [-4.774, -2.757, 4.864], [-3.188, 0.001, 4.871], [-9.574, -5.526, 4.869], [-0.007, -0.005, 4.878], [-9.566, -1.845, 5.498], [-4.783, -4.595, 5.5], [-3.181, -1.836, 5.518], [-7.976, -4.611, 5.497], [-6.377, -1.842, 5.481], [-4.778, 0.919, 5.525], [-3.193, 3.675, 5.526], [-1.602, 0.922, 5.521], [-6.369, -1.842, 7.415], [-7.98, -4.628, 7.443], [-4.786, -4.579, 7.449], [-9.564, -1.847, 7.446], [-3.166, -1.823, 7.475], [-1.612, 0.933, 7.48], [-3.198, 3.662, 7.49], [-4.767, 0.916, 7.486], [-6.386, -0.011, 8.051], [-7.954, -2.776, 8.045], [-6.369, -5.526, 8.064], [-0.01, -0.001, 8.065], [-4.774, -2.725, 8.084], [-9.567, -5.515, 8.142], [-4.796, 2.745, 8.157], [-3.182, -0.0, 8.173], [-6.422, -0.009, 9.969], [-7.926, -2.848, 9.969], [-0.066, 0.013, 9.995], [-6.364, -5.534, 10.018], [-4.738, -2.666, 10.035], [-9.544, -5.518, 10.139], [-4.842, 2.693, 10.147], [-3.156, -0.0, 10.179], [-4.773, -4.526, 10.535], [-9.544, -1.886, 10.552], [-4.86, 0.824, 10.744], [-6.392, -1.84, 10.707], [-3.232, 3.679, 10.687], [-7.911, -4.634, 10.723], [-1.562, 0.956, 10.77], [-3.175, -1.843, 10.89], [-4.727, -4.247, 12.437], [-9.503, -2.523, 12.488], [-3.599, 4.021, 12.454], [-6.854, -2.163, 12.497], [-5.169, 0.037, 12.723], [-3.234, 0.394, 13.101], [-7.362, -4.776, 12.987], [-1.306, 0.917, 13.001], [-2.867, -1.61, 13.199], [-9.733, -4.869, 13.689], [-7.852, -0.53, 14.256], [-6.33, 1.605, 14.406], [-3.75, 2.002, 14.382], [-7.125, -6.917, 14.556], [-5.447, -2.688, 14.616], [-8.466, -3.157, 15.188], [-3.302, 4.695, 15.472], [-6.595, -4.834, 15.528], [-5.014, -0.011, 15.941], [-2.448, 0.279, 16.052], [-8.931, -5.866, 16.008], [-7.054, -1.495, 16.435], [-2.589, -2.307, 16.384], [-7.648, 0.922, 16.853], [-9.5, -1.297, 17.234], [-5.0, -2.194, 17.271], [-3.209, 2.273, 17.655], [-9.676, -3.882, 17.716], [-7.062, -3.652, 17.812], [-5.519, 1.251, 18.12], [-0.858, 0.042, 18.198], [-3.703, -0.437, 18.559], [-6.603, -0.926, 18.953], [-5.096, 3.382, 18.967], [-8.338, -5.529, 19.413], [-5.741, -5.333, 19.451], [-4.221, -3.204, 19.526], [-2.403, 1.28, 19.933], [-9.1, -2.4, 20.002]]}}], "notes_on_the_results": {"notes": ["the search could add or remove atoms at the chemical potentials given, as if from a reservoir, and the interface energy includes what that gained; had the two crystals been their only source, with pure elements left over, the same cells would give 2.01 J/m², or less if those elements reacted in turn"]}, "run_times": ["structure search with the learned potential PET-MAD (187 atoms): 1,077 s on 16 vCPUs (AMD EPYC).", "r²SCAN relaxation in our DFT code (187 atoms): 369 s on 16 vCPUs (AMD EPYC).", "r²SCAN single point in our DFT code (187 atoms): 578 s on 16 vCPUs (AMD EPYC)."]}